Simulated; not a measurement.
{"formula": "Cu3Pd4O12", "space_group": "Im-3", "property": "orbital make-up of the electronic states", "method": {"name": "r²SCAN, with Löwdin's projections of the states", "program": "our DFT code", "known_error": "In our tests on 61 crystals, our DFT code and VASP agreed within 0.05 eV on a centre and 1 point on a share nine times in ten, but another choice of orbitals often changes a share by 10 to 60% of itself, and typically moves a centre by 0.1 eV, or by 0.3 for an early metal's d and 0.7 for a metal's p."}, "notes": ["Our DFT code projects the states on free atoms' orbitals, made orthogonal by Löwdin's method, and our own script averages over energy, so counts and shares are approximate.", "A shell's centre is the mean energy of the middle 80% of its filled states, over all its element's atoms, and its marks are the means around their 10% and 90% points. Its count includes its share of the bonds, so a formally empty shell has one too.", "What a shell has below the lowest energy that is counted, as in the 2s bands of N, O and F, is left out, so its count can be short.", "Energies are from the Fermi level, and states are counted down to −12 eV. A shell may have gaps between its marks, so its centre is a mean and needn't be a level. Weight in a distant band can pull a mark far out, and the centre too.", "Densities of states are of both spins, and are converged to about 5%, except beside narrow peaks and in dips. Those at the Fermi level are averaged over about 0.1 eV, so beside a steep edge they take in its tail.", "The rest of the states lies in shells that aren't named, such as most elements' outer s, or in no orbital, as between the atoms. Most metals' empty p shells aren't projected on, so their neighbours' counts and shares take in part of that weight.", "The remaining notes are on the crystal's structure and ground state.", "r²SCAN binds monovalent Cu in oxides too weakly against divalent Cu and the metal, by about 0.1 eV for each Cu atom in our test against measurement. So it makes Cu₂O unstable against CuO and Cu, though the real one is stable."], "caution": "The crystal's structure or ground state is in some doubt; see the notes after the results.", "values": {"filled_shells": {"Cu 3d": {"electrons_per_atom": 9.0, "centre_eV": -3.43, "lower_mark_eV": -6.1, "upper_mark_eV": -1.7}, "Pd 4d": {"electrons_per_atom": 7.9, "centre_eV": -4.36, "lower_mark_eV": -7.2, "upper_mark_eV": -1.2}, "O 2p": {"electrons_per_atom": 4.9, "centre_eV": -3.91, "lower_mark_eV": -7.1, "upper_mark_eV": -0.8}}, "states_at_the_fermi_level_per_eV_per_atom": 0.38, "mean_states_per_eV_per_atom_in_ranges_from_the_fermi_level": {"−1.5 to 0 eV": 0.68, "−0.3 to 0 eV": 0.18, "0 to 0.3 eV": 0.37, "0 to 1.5 eV": 0.36}, "shares_at_the_fermi_level_percent": {"O 2p": 43, "Pd 4d": 30, "Cu 3d": 16, "the rest": 10}, "states_at_the_fermi_level_per_eV_per_atom_of_its_element": {"Cu 3d": 0.4, "Pd 4d": 0.55, "O 2p": 0.26}}, "structure": {"cell": {"a": 7.381}, "sites": [["Cu", "6b", 0, 0.5, 0.5], ["Pd", "8c", 0.25, 0.25, 0.25], ["O", "24g", 0, 0.1784, 0.3266]], "relaxed_in": "r²SCAN", "starting_structure": "a calculated one from the Alexandria database"}, "ground_state": {"method": "r²SCAN", "program": "our DFT code", "energy_above_hull_meV_per_atom": 69, "magnetic_order": "none"}, "notes_on_the_results": {"notes": ["Within 1.5 eV of the Fermi level the density of states, per eV and atom and averaged over about 0.1 eV, is highest (1.05) at −0.70 eV. It stays above half of that from −0.97 to −0.38 eV. Within 1.5 eV of the Fermi level it is lowest (0.096) at −0.20 eV.", "The remaining notes are on the crystal's structure and ground state.", "By the formula's charges, there are holes on its Cu or its anions, which r²SCAN may spread too far. So the real crystal may have moments or a gap, as most other salts with such holes do in our calculations."]}, "run_times": {"this_property": ["Our DFT code, r²SCAN single point with density of states (19 atoms, 7×7×7 k-mesh, 13×13×13 k-mesh for the density of states): 34 s on 16 vCPUs (Intel Xeon)."]}}